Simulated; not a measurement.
{"formula": "BaMg(CO3)2", "space_group": "R-3c", "property": "Seebeck coefficient against doping and temperature", "of": {"carriers": "electrons"}, "method": {"name": "Boltzmann equation at a constant relaxation time, on r²SCAN's bands with spin–orbit coupling", "program": "The DFT code and BoltzTraP2 26.3.1", "known_error": "In our only tests with gaps over 1 eV in r²SCAN, on three oxides and TiCoSb, whose gaps reach 2.2 eV, it fell short of all 14 measured coefficients, typically by a third. Our checks add no k-points between the lines that a note describes, so a value can occasionally be off by several times what they show, above all where many bands cross near an edge, as in a supercell."}, "notes": ["Each mass is that of one parabolic band with as many electrons and the same conductivity or Seebeck coefficient.", "The values without an axis are for grains of all orientations side by side.", "While one sign of carrier conducts, the coefficient depends on how the relaxation time changes with energy, and not on its length. The second set of values has scattering in proportion to the density of states, which in doped crystals missed measurements by more, nearly always falling short, and sometimes had the wrong sign.", "Doping only moves the Fermi level in the static crystal's bands, which is crude at 10²¹ per cm³. Phonon drag and polarons are left out, and whether the crystal can be so doped or so heated isn't calculated.", "The remaining notes are on the crystal's structure and ground state.", "The gap in r²SCAN is typically 20 to 30% too narrow, by our tests."], "values": {"net_doping_per_cm3": [1e+18, 1e+19, 1e+20, 1e+21], "seebeck_coefficient_microvolt_per_K": {"300 K": [-505, -310, -141, -45], "600 K": [-617, -420, -233, -86], "900 K": [-680, -482, -289, -122]}, "seebeck_coefficient_with_scattering_by_density_of_states_microvolt_per_K": {"300 K": [-448, -254, -84, -23], "600 K": [-542, -345, -160, -45], "900 K": [-602, -405, -215, -67]}, "seebeck_coefficient_by_axis_microvolt_per_K": {"a": {"300 K": [-507, -312, -145, -49], "600 K": [-623, -426, -240, -94], "900 K": [-689, -491, -298, -131]}, "c": {"300 K": [-502, -307, -136, -39], "600 K": [-608, -410, -223, -73], "900 K": [-666, -468, -274, -104]}}, "conductivity_over_relaxation_time_1e18_per_ohm_m_s": {"300 K": [0.028, 0.28, 2.7, 25], "600 K": [0.027, 0.27, 2.6, 24], "900 K": [0.025, 0.25, 2.5, 23]}, "conductivity_over_relaxation_time_by_axis_1e18_per_ohm_m_s": {"a": {"300 K": [0.023, 0.23, 2.3, 23], "600 K": [0.023, 0.23, 2.3, 23], "900 K": [0.023, 0.23, 2.3, 22]}, "c": {"300 K": [0.036, 0.36, 3.5, 28], "600 K": [0.033, 0.33, 3.2, 26], "900 K": [0.03, 0.3, 2.9, 24]}}, "fermi_level_above_the_conduction_band_bottom_eV": {"300 K": [-0.08, -0.02, 0.06, 0.26], "600 K": [-0.23, -0.11, 0.02, 0.25], "900 K": [-0.4, -0.22, -0.03, 0.23]}, "conductivity_mass_in_electron_masses": {"300 K": [1.0, 1.0, 1.0, 1.1], "600 K": [1.1, 1.1, 1.1, 1.2], "900 K": [1.1, 1.1, 1.1, 1.2]}, "seebeck_mass_in_electron_masses": {"300 K": [1.1, 1.1, 1.2, 1.5], "600 K": [1.3, 1.3, 1.4, 1.5], "900 K": [1.4, 1.4, 1.4, 1.5]}, "highest_power_factor_over_relaxation_time_1e10_W_per_m_K2_s": {"300 K": 6.7, "600 K": 20, "900 K": 34}, "doping_at_that_power_factor_per_cm3": {"300 K": 4e+20, "600 K": 5e+20, "900 K": 7e+20}, "seebeck_coefficient_at_that_power_factor_microvolt_per_K": {"300 K": -81, "600 K": -125, "900 K": -141}, "with_a_coefficient_of_at_least_100_microvolt_per_K": {"highest_power_factor_over_relaxation_time_1e10_W_per_m_K2_s": {"300 K": 6.4}, "doping_at_that_power_factor_per_cm3": {"300 K": 2e+20}, "seebeck_coefficient_at_that_power_factor_microvolt_per_K": {"300 K": -101}}, "gap_of_these_bands_eV": 4.98}, "structure": {"cell": {"a": 5.025, "c": 33.489}, "sites": [["Ba", "6a", 0, 0, 0.25], ["Mg", "6b", 0, 0, 0], ["C", "12c", 0, 0, 0.1306], ["O", "36f", 0.0418, 0.4821, 0.2962]], "relaxed_in": "r²SCAN", "starting_structure": "a calculated one from the Materials Project"}, "ground_state": {"method": "r²SCAN", "program": "dft", "energy_above_hull_meV_per_atom": 1, "magnetic_order": "none"}, "notes_on_the_results": {"notes": ["The bands have a gap of 4.98 eV, against a gap of 4.98 eV without spin–orbit coupling.", "Within 0.3 eV of their bottom, the conduction bands have minima at Γ (one valley) and at Γ (one valley, 0.10 eV higher).", "The sums count the calculated bands' states within 1.2 eV of the band edges, with BoltzTraP2's limit on the Fermi function's argument (fd._FD_XMAX) set to 60. For the second set, our script finds the mean squared velocity at each energy in bins of 0.005 meV, on up to eight randomly shifted k-meshes.", "BoltzTraP2 interpolated the bands from 339 k-points that symmetry leaves distinct, and misses further points near the edges by about 1 meV. The crystal's lattice planes lie up to 11.2 Å apart, so each k-point near a band edge was put on a line of 12 across the zone, at right angles to those planes. As a check, the sums were repeated with lines of half as many, and with a Fourier series that is smoother from one line to the next, each time with other random shifts. That changes the given tables of Seebeck coefficients and conductivities by 5% or less, with a coefficient's size taken as at least 86 μV/K and at most 500.", "The highest power factor is sought among the dopings of 10¹⁷ to 10²¹ per cm³ that give the coefficient the carriers' own sign, and leave the Fermi level within 0.5 eV of the gap. At 300 K its coefficient is under 100 μV/K in size, so the carriers' own conduction of heat would leave a poor thermoelectric.", "The remaining notes are on the crystal's structure and ground state.", "The crystal's relaxation began in space group C2/c with 20 atoms in the primitive cell, and ended within 0.03 Å of the higher symmetry of space group R-3c."]}, "run_times": {"this_property": ["r²SCAN+SOC single point with band energies, 2 runs (20 atoms, 36 k-points): 20 s (bands at 53 k-points) and 32 s (bands at 80 k-points) on 16 vCPUs (AMD EPYC).", "r²SCAN+SOC single point with band energies (20 atoms, 36 k-points, bands at 236 k-points): 2.5 min on 16 vCPUs (Intel Xeon).", "BoltzTraP2, band interpolation and Boltzmann transport, 3 runs (20 atoms, 9 bands): from 36 s (339 irreducible k-points) to 44 s (174 irreducible k-points) on 4 vCPUs (AMD EPYC), summing to 2.0 min.", "BoltzTraP2, band interpolation and search for valleys (20 atoms, 9 bands, 109 irreducible k-points): 2 s on 4 vCPUs (Intel Xeon).", "Together these used 61 vCPU-minutes."]}}